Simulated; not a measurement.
{"formula": "Ba2AgZn2", "space_group": "Amm2", "property": "electric field gradients and quadrupole couplings", "method": {"name": "r²SCAN", "program": "dft", "known_error": "In our tests on 74 crystals, 83 quadrupole couplings of various elements lay typically 10% from the measured ones, and within 25% four times in five, though small ones can be far off."}, "notes": ["The gradients are for atoms at rest. Vzz is the tensor's principal value of largest size. A coupling is the size of eQVzz/h, for the isotope's tabulated quadrupole moment Q (Stone, IAEA, INDC(NDS)-0833, 2021). A site's number counts its element's sites in the structure's order."], "caution": "Some of these results are doubtful; see the notes after them.", "structure": {"cell": {"a": 4.324, "b": 4.478, "c": 16.026}, "sites": [["Ba", "2a", 0, 0, 0], ["Ba", "2a", 0, 0, 0.237], ["Ag", "2b", 0.5, 0, 0.413], ["Zn", "2b", 0.5, 0, 0.6175], ["Zn", "2b", 0.5, 0, 0.8256]], "relaxed_in": "r²SCAN", "starting_structure": "a calculated one from the Alexandria database"}, "values": {"sites": {"Ba1": {"Vzz_1e21_V_per_m2": 4.53, "asymmetry": 0.26, "isotope": "137Ba", "quadrupole_coupling_size_MHz": 25.8, "highest_NQR_line_MHz": 13.1}, "Ba2": {"Vzz_1e21_V_per_m2": 3.21, "asymmetry": 0.49, "isotope": "137Ba", "quadrupole_coupling_size_MHz": 18.3, "highest_NQR_line_MHz": 9.51}, "Ag": {"Vzz_1e21_V_per_m2": 7.43, "asymmetry": 0.05}, "Zn1": {"Vzz_1e21_V_per_m2": -1.93, "asymmetry": 0.43, "Vzz_axis": "along c (along its bonds to Ag and Zn)", "isotope": "67Zn", "quadrupole_coupling_size_MHz": 5.7, "highest_NQR_line_MHz": 1.66}, "Zn2": {"Vzz_1e21_V_per_m2": 4.26, "asymmetry": 0.24, "Vzz_axis": "along a", "isotope": "67Zn", "quadrupole_coupling_size_MHz": 12.6, "highest_NQR_line_MHz": 3.73}}}, "ground_state": {"method": "r²SCAN", "program": "dft", "energy_above_hull_meV_per_atom": 66, "magnetic_order": "none"}, "notes_on_the_results": {"notes": ["At Ba1, Ba2 and Ag, a coarser mesh of k-points may change the gradient by up to a quarter, or by 0.04 × 10²¹ V/m² where it is small.", "The remaining notes are on the crystal's structure and ground state.", "Another structure of this formula, one from Alexandria in space group C2/m, lies 31 meV per atom below the crystal."]}, "run_times": {"this_property": ["r²SCAN single point with electric field gradients (5 atoms, 2,688 k-points): 33 s on 16 vCPUs (Intel Xeon).", "r²SCAN single point with electric field gradients (5 atoms, 1,188 k-points): 63 s on 4 vCPUs (Intel Xeon).", "Together these used 13 vCPU-minutes."]}}